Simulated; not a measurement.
{"molecule": "La(iPr-fmd)3", "what": "The cross section and rate for the ionisation of tris(N,N'-diisopropylformamidinato)lanthanum by electrons, with its polarisability, in the gas", "formula": "C21H45LaN6", "ligands": {"iPr-fmd": "N,N'-diisopropylformamidinato"}, "about": "Each species is calculated as one molecule in vacuum, in its lowest form found. Molecules are chosen to fill series, and some have never been made.", "series": ["The ions of M(iPr-fmd)3, in the gas", "The ions of LaX3, in the gas", "The ions of La(iPr-fmd)ₙ, in the gas"], "method": {"structure": "The lowest form found of the neutral, a singlet, from starts that the learned potential OrbMol-v2 proposed. It was relaxed in ωB97X-D3(BJ), in PySCF.", "cross_section": "The binary-encounter-Bethe (BEB) model of Kim and Rudd (Phys. Rev. A 50, 3954), a formula with no fitted constant, on the binding and kinetic energies of Hartree–Fock orbitals from PySCF 2.15.1. Those are in def2-TZVP. The level with the largest share (100%) of the orbital that ωB97X-D3(BJ)'s ion lacks is moved to ωB97M-V's vertical ionisation energy, as is any that lies above that, and the others keep Hartree–Fock's energies, which are often too deep. The rates depend strongly on those levels, so they're rougher than the peak. It's the total over all the ions that a collision gives, but leaves out excitation followed by autoionisation. Orbitals of like energies are listed together. Atoms beyond Ne have that basis uncontracted, and SBKJC core potentials, after Huo and Kim (Chem. Phys. Lett. 319, 576). Ionisation from those cores is left out.", "dipole_and_polarisability": "ωB97M-V without its VV10 term, in PySCF, with all electrons in x2c-TZVPPall and diffuse functions. The polarisability is the electronic part alone, from the dipole in small static fields."}, "checks_against_measurements": ["On 1 measured peak cross section of a transition metal's compound, BEB on Hartree–Fock's levels is off by 0.30 Å² (2.0%), but that is too few to judge. BEB on G₀W₀'s levels is off by 9.7%.", "The rates, and the cross sections away from the peak, aren't checked.", "On 16 measured polarisabilities (of hydrides, halides, three metallocenes and OsO4), ωB97M-V is off by a mean of 0.31 Å³ (3.6%), which passes the limit of 6% that was set beforehand, as do its trends. It had no case like this one, so this counts as unchecked."], "vertical_ionisation_energy_eV": {"ωB97M-V": 7.17, "PBE0-D3(BJ)": 6.79, "r²SCAN-D4": 6.48, "B2GP-PLYP-D3(BJ)": 7.25}, "Hartree–Fock_orbitals_[binding_eV,kinetic_eV,electrons]": [[8.3, 45.4, 6, "moved to the ionisation energy"], [10.4, 44.3, 4], [11.1, 42.0, 4], [11.8, 37.3, 4], [12.2, 36.5, 6], [12.9, 38.1, 6], [13.0, 32.6, 10], [13.1, 32.3, 2], [13.5, 31.0, 6], [14.2, 32.0, 12], [14.3, 28.1, 10], [14.6, 26.5, 2], [15.3, 28.8, 6], [15.9, 28.7, 12], [16.2, 27.2, 6], [17.8, 31.6, 12], [20.4, 33.7, 6], [20.7, 38.4, 6], [22.4, 41.0, 6], [25.1, 34.9, 12], [26.3, 28.0, 6], [27.1, 41.7, 4], [27.3, 36.9, 2], [28.5, 36.8, 6], [31.6, 46.6, 6], [34.0, 48.0, 6], [47.2, 17.0, 2], [305.7, 435.9, 42], [422.0, 601.8, 12]], "BEB_cross_section_Å²": {"8 eV": 0.561, "10 eV": 1.96, "12 eV": 3.66, "15 eV": 9.33, "20 eV": 24.0, "30 eV": 46.4, "50 eV": 66.1, "70 eV": 70.7, "100 eV": 69.2, "200 eV": 55.2, "500 eV": 32.5, "1000 eV": 19.7}, "its_peak": {"eV": 76, "Å²": 70.9}, "BEB_rate_coefficient_for_Maxwellian_electrons_m³_per_s": {"kT = 2 eV": {"value": 2.6e-15, "with_the_methods'_highest_and_lowest_ionisation_energies": [2.5e-15, 3.8e-15]}, "kT = 3 eV": {"value": 1.6e-14, "with_the_methods'_highest_and_lowest_ionisation_energies": [1.6e-14, 2e-14]}, "kT = 5 eV": {"value": 9.2e-14, "with_the_methods'_highest_and_lowest_ionisation_energies": [9.1e-14, 1e-13]}, "kT = 10 eV": {"value": 4.7e-13, "with_the_methods'_highest_and_lowest_ionisation_energies": [4.7e-13, 5e-13]}}, "in_ωB97M-V": {"dipole_moment_D": 0.01, "mean_polarisability_Å³": 52.4}, "atoms_in_ωB97X-D3(BJ)_Å": "La 0.000 0.000 0.000; C -1.895 0.563 3.815; C -2.263 -0.681 3.006; C -3.637 -0.525 2.348; N -1.250 -0.921 1.994; C -0.788 -2.142 1.803; N 0.032 -2.397 0.803; C 0.644 -3.708 0.687; C 2.101 -3.652 1.158; C 0.551 -4.192 -0.761; H -2.640 0.769 4.600; H -0.909 0.443 4.291; H -1.849 1.443 3.151; H -2.305 -1.547 3.698; H -4.424 -0.320 3.093; H -3.614 0.310 1.628; H -3.910 -1.439 1.796; H -1.093 -2.961 2.491; H 0.099 -4.428 1.331; H 2.660 -2.916 0.555; H 2.598 -4.631 1.059; H 2.158 -3.336 2.211; H 1.090 -3.495 -1.425; H -0.498 -4.237 -1.091; H 1.000 -5.191 -0.881; C -0.918 -1.620 -3.872; C -2.043 -0.934 -3.096; C -3.002 -1.963 -2.489; N -1.476 -0.103 -2.049; C -1.935 1.119 -1.861; N -1.524 1.836 -0.833; C -1.920 3.228 -0.718; C -0.763 4.140 -1.139; C -2.359 3.519 0.717; H -1.314 -2.252 -4.683; H -0.332 -2.263 -3.195; H -0.236 -0.875 -4.311; H -2.617 -0.299 -3.802; H -3.431 -2.624 -3.261; H -2.464 -2.588 -1.756; H -3.828 -1.461 -1.962; H -2.673 1.548 -2.575; H -2.779 3.424 -1.392; H 0.118 3.940 -0.506; H -1.028 5.205 -1.040; H -0.477 3.947 -2.184; H -3.194 2.865 1.011; H -1.521 3.337 1.411; H -2.676 4.568 0.837; C 1.438 3.042 2.678; C 2.408 1.939 2.252; C 2.608 0.915 3.373; N 1.904 1.280 1.060; C 2.721 1.026 0.056; N 2.311 0.312 -0.974; C 3.168 0.161 -2.137; C 2.687 1.079 -3.265; C 3.176 -1.302 -2.581; H 1.797 3.570 3.576; H 1.303 3.777 1.870; H 0.452 2.605 2.911; H 3.390 2.406 2.028; H 3.334 0.144 3.071; H 1.652 0.410 3.592; H 2.969 1.392 4.299; H 3.763 1.416 0.078; H 4.205 0.452 -1.871; H 2.717 2.133 -2.948; H 1.644 0.834 -3.527; H 3.308 0.969 -4.170; H 3.826 -1.453 -3.458; H 2.156 -1.617 -2.856; H 3.528 -1.955 -1.768", "run_times": ["ωB97X-D3(BJ) relaxations of a neutral species, with its vibrations, and its single points in four functionals and with spin–orbit coupling, and its ions at that structure, its Hartree–Fock orbitals and its dipole in small fields, in PySCF (73 atoms): 24,606 s on 60 vCPUs (Intel Xeon).", "ωB97X-D3(BJ) single points of a neutral and its cation, with the neutral's Hartree–Fock orbitals, in PySCF (73 atoms): 378 s on 60 vCPUs (Intel Xeon)."]}